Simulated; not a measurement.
{"formula": "BaFe2Se3", "space_group": "Pm", "property": "altermagnetism and spin splitting", "method": {"name": "r²SCAN+rVV10", "program": "dft", "known_error": "Its classing of a given order agreed with a second analysis for all 137 antiferromagnets in our tests, so it is as sure as the calculated order and structure."}, "notes": ["The remaining notes are on the crystal's structure and ground state.", "r²SCAN's large moments can open a gap in a chalcogenide or pnictide of Fe, Co or Ni that is really a metal, as FeSe is, though a real gap may also be over twice as wide.", "r²SCAN+rVV10 can choose the wrong magnetic order, or give one to a crystal that really has none."], "values": {"is_altermagnet": false, "largest_spin_moment_within_a_sphere_μB": 3.17}, "measured": ["Measured on BaFe2Se3 (orthorhombic Pnma): ordered moment 2.8 μB (powder, for Fe, neutron scattering)."], "structure": {"cell": {"a": 7.526, "b": 5.403, "c": 7.591, "beta": 106.54}, "sites": [["Ba", "1a", 0, 0, 0], ["Ba", "1b", 0.3607, 0.5, 0.6459], ["Fe", "2c", 0.5244, 0.234, 0.2003], ["Fe", "2c", 0.8362, 0.2366, 0.457], ["Se", "1a", 0.102, 0, 0.4536], ["Se", "1a", 0.4504, 0, 0.9199], ["Se", "1a", 0.5674, 0, 0.4957], ["Se", "1b", 0.2673, 0.5, 0.1927], ["Se", "1b", 0.7815, 0.5, 0.1848], ["Se", "1b", 0.912, 0.5, 0.7267]], "relaxed_in": "r²SCAN+rVV10", "starting_structure": "a calculated one from the Materials Project"}, "ground_state": {"method": "r²SCAN+rVV10", "program": "dft", "energy_above_hull_meV_per_atom": 0, "magnetic_order": "antiferromagnetic"}, "notes_on_the_results": {"notes": ["In the calculated order, spins are parallel out to 2.59 Å, and opposed in all of the Fe2–Fe2 pairs at 2.85 Å and in all of the Fe1–Fe1 pairs at 2.87 Å. An element's sites are numbered as they come in the structure. The real crystal's pattern can be another.", "It isn't an altermagnet, since a translation takes one spin's atoms to the other's, which makes the two spins' bands the same at every k-point. None of the orders that were searched is one.", "The remaining notes are on the crystal's structure and ground state.", "The crystal's relaxation began in space group Cmcm with 12 atoms in the primitive cell, and didn't keep that symmetry."]}}